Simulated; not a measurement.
{"material": "Be(0001) on Al₂O₃(0001) (corundum structure)", "family": "metal films on ceramics with which they would react", "design": {"metal": "Be(0001)", "substrate": "Al2O3(0001)"}, "interface": "Be(0001) on Al₂O₃(0001) (corundum structure)", "metal_structure": "hcp", "model": "A clean film on a clean face, at 0 K. It is strained to a common cell with at least six of its atoms to a layer, and never to a smaller one or a multiple of that, even where the two lattices match, so it usually meets the face at many different sites. The work of adhesion is the work to part them, or twice the metal's surface energy if that is less. The contact angle follows from it by the Young–Dupré equation.", "method": "r²SCAN+rVV10 with PAW at 450 eV, in the DFT code. The learned potential PET-MAD searched for the face's reconstruction and the film's placing, and DFT relaxed the lowest that it found, with the ceramic's lower half held and the film's outer layers rigid. There is no dipole correction. Each material's crystal and surface energy, and an insulator's band edges, were calculated once beforehand, and aren't among this design's timed runs.", "check_against_measurements": {"summary": "This method failed its check. On 45 pairs that would react, changes in the work of adhesion were 1.3 J/m² from those of liquid drops, mostly read at second hand, where 0.45 was allowed and predicting none gives 0.94. Under half of the large changes had the right sign. The drops' works were divided by 0.78, for temperature. A real drop lies on the products of its reaction, while this film lies on the unreacted crystal. The angle was not scored, and the height and any barrier are unchecked.", "properties": {}}, "work_of_adhesion_J_per_m2": 1.07, "work_to_part_J_per_m2": 1.07, "work_to_part_before_sides_relax_J_per_m2": 2.97, "work_to_part_by_PET_MAD_J_per_m2": 0.3, "given_back_as_sides_relax_J_per_m2": {"film": 1.0, "ceramic": 0.9}, "contact_angle_degrees": 118, "metal_surface_energy_J_per_m2": 1.99, "ceramic_surface_energy_mean_of_both_faces_J_per_m2": 2.13, "first_layer_above_highest_ceramic_atom_angstrom": 2.05, "first_layer_to_nearest_ceramic_atom": {"Be–Al": {"least_angstrom": 2.44, "mean_angstrom": 2.71, "film_atoms": 13, "film_atoms_near_the_least": 8, "near_means_within_angstrom": 0.35}, "Be–O": {"least_angstrom": 1.62, "mean_angstrom": 2.81, "film_atoms": 13, "film_atoms_near_the_least": 3, "near_means_within_angstrom": 0.35}}, "in_the_top_angstrom_of_a_cell_of_the_bare_face": "1 Al and 3 O", "area_angstrom2": 58.7, "film_principal_strains": [0.0101, 0.0101], "angle_as_laid_between_film_shortest_in_plane_bond_and_face_shortest_repeat_degrees": 16.1, "k_mesh": [4, 4, 1], "electron_barrier_with_HSE06_edges_eV": 5.15, "ceramic_HSE06_gap_on_its_mesh_eV": 8.16, "barrier_range_over_the_middle_atoms_eV": 0.36, "barrier_definition": "The bulk's HSE06 conduction edge, lined up on the electrostatic potential at the slab's middle atoms, less the slab's r²SCAN+rVV10 Fermi level. The range is the span of those atoms' line-ups. That span is between single sites of a thin, relaxed slab, and isn't the mean's error. In 173 test designs the innermost atoms alone moved the mean by at most about 0.25 eV.", "bulk_HSE06_and_r2SCAN_edges_seconds_on_16_CPUs": 27, "structure_relaxed_by_PET_MAD": {"cell_angstrom": [[-7.128, -4.115, 0.0], [0.0, -8.231, 0.0], [0.0, 0.0, 25.94]], "elements": ["Al", "Al", "Al", "O", "O", "O", "O", "O", "O", "O", "O", "O", "Al", "Al", "Al", "Al", "Al", "Al", "O", "O", "O", "O", "O", "O", "O", "O", "O", "Al", "Al", "Al", "Al", "Al", "Al", "O", "O", "O", "O", "O", "O", "O", "O", "O", "Al", "Al", "Al", "Al", "Al", "Al", "O", "O", "O", "O", "O", "O", "O", "O", "O", "Al", "Al", "Al", "Be", "Be", "Be", "Be", "Be", "Be", "Be", "Be", "Be", "Be", "Be", "Be", "Be", "Be", "Be", "Be", "Be", "Be", "Be", "Be", "Be", "Be", "Be", "Be", "Be", "Be", "Be", "Be", "Be", "Be", "Be", "Be", "Be", "Be", "Be", "Be", "Be", "Be", "Be", "Be", "Be", "Be", "Be", "Be", "Be", "Be", "Be", "Be", "Be", "Be", "Be", "Be"], "positions_angstrom": [[-4.754, -5.49, 5.5], [-2.378, -1.374, 5.5], [-0.002, -5.49, 5.5], [-0.876, -6.924, 5.658], [-5.628, -6.924, 5.658], [-3.252, -2.809, 5.658], [-3.074, -5.529, 5.659], [-0.698, -1.413, 5.659], [-5.45, -9.644, 5.659], [-3.183, -8.13, 5.658], [-0.807, -4.015, 5.658], [-5.559, -4.015, 5.658], [-4.754, -8.233, 6.536], [-2.378, -4.117, 6.536], [-0.002, -0.002, 6.536], [-2.378, -6.861, 6.803], [-0.002, -2.745, 6.803], [-4.754, -2.745, 6.803], [-1.479, -8.235, 7.804], [-6.231, -8.235, 7.804], [-3.855, -4.12, 7.804], [-6.387, -5.394, 7.804], [-4.011, -9.51, 7.804], [-1.635, -5.394, 7.804], [-4.017, -6.95, 7.804], [-1.641, -2.835, 7.804], [-6.394, -11.066, 7.804], [-4.752, -5.487, 8.661], [-2.376, -1.372, 8.661], [0.0, -5.487, 8.661], [-4.753, -8.231, 9.16], [-2.376, -4.115, 9.163], [-0.0, -0.001, 9.16], [-3.281, -5.495, 9.982], [-0.903, -1.379, 9.984], [-5.655, -9.61, 9.982], [-5.482, -4.21, 9.984], [-3.108, -8.323, 9.986], [-0.728, -4.208, 9.98], [-5.493, -6.761, 9.988], [-3.121, -2.642, 9.982], [-0.743, -6.759, 9.981], [-2.374, -6.855, 10.985], [-0.003, -2.746, 10.988], [-4.753, -2.744, 10.984], [-4.749, -5.487, 11.261], [-2.379, -1.372, 11.26], [-0.001, -5.487, 11.256], [-3.879, -6.801, 12.149], [-1.516, -2.692, 12.135], [-6.262, -10.928, 12.13], [-1.666, -8.19, 12.133], [-6.42, -8.192, 12.138], [-4.04, -4.076, 12.14], [-1.578, -5.57, 12.128], [-6.326, -5.583, 12.141], [-3.959, -9.692, 12.138], [-4.753, -8.226, 12.533], [-2.376, -4.114, 12.556], [0.001, -0.004, 12.527], [-5.63, -5.7, 14.964], [-7.256, -7.297, 14.964], [-6.703, -9.508, 15.004], [-6.178, -11.716, 15.054], [-8.912, -8.881, 15.081], [-8.358, -11.102, 15.022], [-7.799, -13.296, 15.084], [-10.565, -10.474, 14.929], [-9.991, -12.671, 15.021], [-9.442, -14.896, 15.011], [-12.191, -12.043, 15.13], [-11.63, -14.233, 14.963], [-11.087, -8.243, 14.939], [-6.524, -12.991, 16.866], [-8.175, -6.352, 16.838], [-7.622, -8.555, 16.836], [-7.081, -10.778, 16.848], [-9.824, -7.925, 16.865], [-9.278, -10.144, 16.842], [-8.718, -12.356, 16.858], [-11.459, -9.51, 16.811], [-10.91, -11.723, 16.861], [-10.371, -13.938, 16.832], [-5.984, -6.968, 16.843], [-5.431, -9.201, 16.857], [-12.004, -15.525, 16.819], [-5.616, -5.713, 18.655], [-7.261, -7.296, 18.655], [-6.713, -9.512, 18.655], [-6.165, -11.728, 18.655], [-8.906, -8.879, 18.655], [-8.358, -11.095, 18.655], [-7.81, -13.311, 18.655], [-10.551, -10.462, 18.655], [-10.003, -12.678, 18.655], [-9.455, -14.894, 18.655], [-12.196, -12.044, 18.655], [-11.648, -14.26, 18.655], [-11.1, -8.246, 18.655], [-6.53, -12.994, 20.44], [-8.175, -6.346, 20.44], [-7.627, -8.562, 20.44], [-7.078, -10.778, 20.44], [-9.82, -7.929, 20.44], [-9.272, -10.145, 20.44], [-8.724, -12.361, 20.44], [-11.465, -9.512, 20.44], [-10.917, -11.728, 20.44], [-10.368, -13.944, 20.44], [-5.982, -6.979, 20.44], [-5.434, -9.195, 20.44], [-12.013, -15.527, 20.44]]}, "structure_relaxed_by_DFT": {"cell_angstrom": [[-7.128, -4.115, 0.0], [0.0, -8.231, 0.0], [0.0, 0.0, 25.94]], "elements": ["Al", "Al", "Al", "O", "O", "O", "O", "O", "O", "O", "O", "O", "Al", "Al", "Al", "Al", "Al", "Al", "O", "O", "O", "O", "O", "O", "O", "O", "O", "Al", "Al", "Al", "Al", "Al", "Al", "O", "O", "O", "O", "O", "O", "O", "O", "O", "Al", "Al", "Al", "Al", "Al", "Al", "O", "O", "O", "O", "O", "O", "O", "O", "O", "Al", "Al", "Al", "Be", "Be", "Be", "Be", "Be", "Be", "Be", "Be", "Be", "Be", "Be", "Be", "Be", "Be", "Be", "Be", "Be", "Be", "Be", "Be", "Be", "Be", "Be", "Be", "Be", "Be", "Be", "Be", "Be", "Be", "Be", "Be", "Be", "Be", "Be", "Be", "Be", "Be", "Be", "Be", "Be", "Be", "Be", "Be", "Be", "Be", "Be", "Be", "Be", "Be", "Be", "Be"], "positions_angstrom": [[-4.754, -5.49, 5.5], [-2.378, -1.374, 5.5], [-0.002, -5.49, 5.5], [-0.876, -6.924, 5.658], [-5.628, -6.924, 5.658], [-3.252, -2.809, 5.658], [-3.074, -5.529, 5.659], [-0.698, -1.413, 5.659], [-5.45, -9.644, 5.659], [-3.183, -8.13, 5.658], [-0.807, -4.015, 5.658], [-5.559, -4.015, 5.658], [-4.754, -8.233, 6.536], [-2.378, -4.117, 6.536], [-0.002, -0.002, 6.536], [-2.378, -6.861, 6.803], [-0.002, -2.745, 6.803], [-4.754, -2.745, 6.803], [-1.479, -8.235, 7.804], [-6.231, -8.235, 7.804], [-3.855, -4.12, 7.804], [-6.387, -5.394, 7.804], [-4.011, -9.51, 7.804], [-1.635, -5.394, 7.804], [-4.017, -6.95, 7.804], [-1.641, -2.835, 7.804], [-6.394, -11.066, 7.804], [-4.752, -5.487, 8.661], [-2.376, -1.372, 8.661], [0.0, -5.487, 8.661], [-4.756, -8.226, 9.134], [-2.38, -4.118, 9.135], [0.003, 0.0, 9.133], [-3.305, -5.49, 10.042], [-0.886, -1.377, 9.983], [-5.665, -9.605, 9.94], [-5.478, -4.225, 10.042], [-3.118, -8.305, 9.98], [-0.732, -4.214, 9.941], [-5.486, -6.741, 10.044], [-3.131, -2.658, 9.98], [-0.738, -6.754, 9.94], [-2.33, -6.86, 10.919], [-0.032, -2.782, 10.925], [-4.776, -2.696, 10.921], [-4.761, -5.486, 11.29], [-2.382, -1.369, 11.244], [-0.004, -5.484, 11.208], [-3.944, -6.802, 12.355], [-1.495, -2.697, 12.063], [-6.266, -10.932, 12.052], [-1.68, -8.167, 12.063], [-6.413, -8.185, 12.055], [-4.023, -4.105, 12.342], [-1.592, -5.57, 12.051], [-6.315, -5.533, 12.357], [-3.975, -9.702, 12.063], [-4.823, -8.358, 12.709], [-2.233, -4.107, 12.706], [-0.089, 0.128, 12.694], [-6.236, -5.881, 13.94], [-7.774, -7.369, 14.971], [-7.163, -9.579, 14.978], [-6.509, -11.879, 15.026], [-9.473, -8.98, 15.028], [-8.767, -11.216, 14.98], [-8.23, -13.387, 15.018], [-10.82, -10.655, 13.933], [-10.45, -12.727, 15.017], [-9.92, -14.967, 15.015], [-12.615, -11.992, 15.022], [-12.062, -14.272, 14.969], [-11.513, -8.093, 13.912], [-6.956, -13.017, 16.83], [-8.606, -6.407, 16.8], [-8.088, -8.627, 16.783], [-7.514, -10.856, 16.785], [-10.244, -8.023, 16.832], [-9.72, -10.205, 16.805], [-9.18, -12.413, 16.8], [-11.891, -9.55, 15.782], [-11.399, -11.789, 16.829], [-10.822, -14.021, 16.8], [-6.429, -7.031, 16.792], [-5.874, -9.237, 16.778], [-12.46, -15.587, 16.81], [-6.062, -5.774, 18.617], [-7.707, -7.357, 18.617], [-7.158, -9.573, 18.617], [-6.61, -11.789, 18.617], [-9.352, -8.939, 18.617], [-8.803, -11.156, 18.617], [-8.255, -13.372, 18.617], [-10.997, -10.522, 18.617], [-10.448, -12.738, 18.617], [-9.9, -14.954, 18.617], [-12.642, -12.105, 18.617], [-12.093, -14.321, 18.617], [-11.545, -8.306, 18.617], [-6.976, -13.055, 20.402], [-8.621, -6.407, 20.402], [-8.072, -8.623, 20.402], [-7.524, -10.839, 20.402], [-10.266, -7.99, 20.402], [-9.717, -10.206, 20.402], [-9.169, -12.422, 20.402], [-11.911, -9.573, 20.402], [-11.362, -11.789, 20.402], [-10.814, -14.005, 20.402], [-6.427, -7.04, 20.402], [-5.879, -9.256, 20.402], [-12.459, -15.588, 20.402]]}, "notes_on_the_results": {"warnings": ["The ceramic's top, from which the height is taken, is at its highest Al, and 0.43 Å above the bare face's. Of the atoms in its outer 1 Å, 3 of 4 Al have risen by 0.41 to 0.43 Å and 3 of 9 O have risen by 0.21 to 0.22 Å. The rest have kept their heights within 0.1 Å.", "By PET-MAD's energies of known phases, these two would react, by 0.17 eV an atom. This is their contact before any new phase has grown."]}, "run_times": ["search of a film's placings with PET-MAD (112 atoms): 100 s on 16 vCPUs (AMD EPYC).", "r²SCAN+rVV10 relaxation of a slab, 5 runs (52 to 112 atoms): 23 to 743 s each on 16 vCPUs (AMD EPYC).", "r²SCAN+rVV10 levels of a slab (112 atoms): 34 s on 16 vCPUs (AMD EPYC)."]}